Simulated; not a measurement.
{"formula": "SrP2", "space_group": "P2_1/c", "property": "surface energy and band edges", "of": {"face": "(1 1 -1)", "termination": "P, with P at 0.13 Å, Sr at 0.22 Å and P at 1.08 Å beneath it as cut"}, "method": {"name": "r²SCAN on a slab, with HSE06 for the band edges that are marked so", "program": "dft", "known_error": "In our tests on ten faces, ionisation energies were on average 0.4 eV off in HSE06 and 0.8 in r²SCAN, and up to 1.1 and 1.7 too low (MgO), and seven faces' affinities 0.3 and 0.4 eV off on average, and up to 0.9 and 1.2; the surface energy is untested."}, "notes": ["The band edges given are the crystal's own.", "Broken P–P bonds may be left dangling, and a face that rebonds can have a far lower energy and other band edges.", "The surface stress is rough: in our test on one face of a metal, it went from 0.8 to 1.9 N/m with the mesh and the thickness.", "The cut breaks 14.4 Sr–P (3.06 to 3.34 Å) and 2.4 P–P (2.20 Å) bonds per nm², for the two new faces together.", "The slab is bare and stoichiometric. A learned potential (PET-OMat) chose its cut and starting positions, from which r²SCAN relaxed it, with its middle held. A reconstruction may have been missed."], "caution": "Some of these results are doubtful; see the notes after them.", "values": {"surface_energy_J_per_m2": 0.7, "ionisation_energy_eV": 3.81, "electron_affinity_eV": 2.76, "ionisation_energy_hse06_eV": 3.98, "electron_affinity_hse06_eV": 2.54, "work_function_eV": 3.53, "gap_at_face_eV": 0.0, "tensile_surface_stress_averaged_over_directions_N_per_m": 0.7, "outer_atoms_move_out_from_slab_middle_A": {"P": -0.05}}, "structure": {"cell": {"a": 6.152, "b": 11.947, "c": 7.499, "beta": 126.8}, "sites": [["Sr", "2a", 0, 0, 0], ["Sr", "4e", 0.2907, 0.1667, 0.6869], ["P", "4e", 0.1609, 0.6932, 0.3326], ["P", "4e", 0.2912, 0.6319, 0.9345], ["P", "4e", 0.4309, 0.6017, 0.2831]], "relaxed_in": "r²SCAN", "starting_structure": "a calculated one from the Materials Project", "slab": {"atoms": 54, "thickness_A": 15.9, "surface_cell": {"a": 6.23, "b": 13.44, "gamma": 97.0}}}, "ground_state": {"method": "r²SCAN", "program": "dft", "energy_above_hull_meV_per_atom": 0, "magnetic_order": "none"}, "notes_on_the_results": {"notes": ["The face has states of its own at the Fermi level. Moments or a larger reconstruction could open a gap and lower the energy.", "HSE06 was run on a mesh that is coarse for a slab with no gap, so its band edges are less sure.", "Another cut of this face gives 0.75 J/m².", "The remaining notes are on the crystal's structure and ground state.", "At its size, the gap in r²SCAN is typically 20 to 40% too narrow, by our tests, and can be under half the real one."]}, "run_times": {"this_property": ["The learned potential PET-OMat, first guess at the structure, which DFT may not use (18 atoms): 11 s on 4 vCPUs (Intel Xeon).", "The learned potential PET-OMat, screening and relaxations of candidate slabs, 3 runs (at most 128 atoms): from 69 s (1 face) to 6.2 min (14 faces) on 16 vCPUs, summing to 10 min.", "r²SCAN relaxation in a fixed cell, 10 runs (cell with vacuum): from 37 s (72 atoms, 6 k-points, 6 steps) to 7.8 min (108 atoms, 12 k-points, 9 steps) on 16 vCPUs (Intel Xeon), summing to 24 min.", "r²SCAN single point, 15 runs: from 9 s (18 atoms, 90 k-points) to 7.2 min (108 atoms, 25 k-points, cell with vacuum) on 16 vCPUs (Intel Xeon), summing to 19 min.", "r²SCAN single point (18 atoms, 585 k-points): 98 s on 4 vCPUs (Intel Xeon 6975P-C).", "r²SCAN single point, 2 runs (36 atoms): 7 s (3×3×3 k-mesh) and 17 s (9 k-points, cell with vacuum) on 16 vCPUs (AMD EPYC).", "HSE06 single point with band energies (18 atoms, 40 k-points, bands at 5 k-points): 26 s on 32 vCPUs (Intel Xeon).", "r²SCAN single point with band energies, 2 runs (18 atoms, bands at 1 k-point): 10 s (18 k-points) and 15 s (40 k-points) on 4 vCPUs (Intel Xeon).", "r²SCAN single point with band energies, 3 runs (cell with vacuum): from 1.7 min (54 atoms, 15 k-points, bands at 17 k-points) to 6.7 min (108 atoms, 25 k-points, bands at 14 k-points) on 16 vCPUs (Intel Xeon), summing to 11 min.", "HSE06 single point, 4 runs (cell with vacuum): from 94 s (36 atoms, 4 k-points) to 7.8 min (72 atoms, 4 k-points) on 16 vCPUs (Intel Xeon), summing to 15 min.", "r²SCAN relaxation in a fixed cell (36 atoms, 6 k-points, cell with vacuum, 7 steps): 21 s on 16 vCPUs (AMD EPYC).", "Together these used 22 vCPU-hours.", "These runs were for 5 cuts of its faces together."]}}